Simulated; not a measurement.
{"formula": "Mo2Ni6Ir", "space_group": "Fmmm", "property": "optical response and colour of a metal", "method": {"name": "r²SCAN", "program": "dft", "known_error": "In our tests on 21 metals, its reflectance near 633 nm missed the measured one by 4 percentage points in the median, but by 19 to 28 in copper, TiN and AuAl₂, and in an earlier test by 38 in VN."}, "notes": ["The spectrum is that of independent particles, without local fields or spin–orbit coupling. The free electrons' damping isn't calculated, but taken as 0.1 eV. The transitions between bands are smeared by 0.1 eV, and their lifetimes, which would smooth peaks and dips, are left out.", "A reflectance is a flat surface's at normal incidence, and the colour is that of its mirror reflection in daylight. They and ε are means over polarisations. The film is free-standing and has that mean ε, and the sunlight is AM1.5G. The sphere is far smaller than the wavelength, and a value for a range is a mean over photon energy.", "The lowest plasmon is taken as the first energy at which ε₁ rises through zero with an ε₂ under 2, or under 5 if that zero is sharp. The strongest peak of energy loss can lie far higher. Over 8 eV ε₁ often grazes zero, so the plasmon can be many eV wide, and another zero could have counted. Its energy hasn't been tested against measurement."], "structure": {"cell": {"a": 3.695, "b": 10.502, "c": 11.137}, "sites": [["Mo", "8i", 0, 0, 0.3363], ["Ni", "8h", 0, 0.3269, 0], ["Ni", "16m", 0, 0.1699, 0.1684], ["Ir", "4a", 0, 0, 0]], "relaxed_in": "r²SCAN", "starting_structure": "a calculated one from the Alexandria database"}, "values": {"unscreened_plasma_energy_of_free_electrons_eV": 4.85, "least_unscreened_plasma_energy_over_polarisations_eV": 4.31, "polarisation_of_plasmon_and_onset": "along a", "lowest_plasmon_eV": 12.7, "interband_onset_eV": null, "reflectance_percent": {"450 nm": 66, "550 nm": 65, "633 nm": 64, "650 nm": 64}, "permittivity_at_633_nm": {"ε1": -4.8, "ε2": 33}, "interband_ε2": {"0.5 eV": 155, "0.75 eV": 93, "1 eV": 61, "1.25 eV": 43, "1.5 eV": 34, "2 eV": 33, "3 eV": 22, "5 eV": 8.0}, "plasmonic_quality_−ε1/ε2_at_633_nm": 0.15, "colour_CIELAB": {"L*": 84, "a*": 0, "b*": -1, "C*": 1}, "sunlight_absorbed_by_an_opaque_piece_percent": 30, "daylight_through_a_10_nm_film_percent": 12, "width_of_hyperbolic_range_eV": 0.0, "absorption_of_a_small_sphere_in_water_um2_per_um3": {"400 to 700 nm": 8.9, "700 to 1350 nm": 3.3}, "mean_interband_ε2_from_800_to_2500_nm": 70}, "ground_state": {"method": "r²SCAN", "program": "dft", "energy_above_hull_meV_per_atom": 109, "magnetic_order": "none"}, "notes_on_the_results": {"notes": ["The free electrons' plasma energy is 4.85 eV (5.2 along a, 4.3 along b and 5.0 along c). The plasmon is given for light polarised along a, where the crystal conducts best. That polarisation's ε₁ first rises through zero at 10.28 eV, but with an ε₂ of 2.5 that is too damped to count as a plasmon. With such a loss a zero counts only if its width is under a fifth of its energy, and this one's width is 6.04 eV. The lowest zero that is sharp, or has little loss, is the plasmon at 12.70 eV.", "For light polarised along a, the ε₂ of the transitions between bands is already over 1 at 0.3 eV, the lowest energy that is looked at, so no onset is given. A clear window, in which it stays under 1 just above the plasmon, is looked for only where the plasmon lies under 5 eV.", "At 633 nm, by axis, ε is −9.9 + 34i along a, 1.8 + 31i along b and −6.3 + 34i along c. Depending on the polarisation, it reflects 67% along a, 60% along b and 65% along c, a contrast of 8 points by the unrounded values.", "The absorption of a small sphere of it in water has no strong, clear peak between 0.5 and 5 eV, but rises to 58 μm² per μm³ by 5 eV. The sphere's plasmon needs ε₁ near −3.5 and a small ε₂.", "From 1.80 eV to 2.22 eV, ε₁ is negative for one polarisation and positive for another. But to count as hyperbolic it has to be larger in size than ε₂ in both, and no such range is 0.05 eV wide. Within that stretch it comes nearest at 2.04 eV, where ε is −9.0 + 33i along a, 2.2 + 32i along b and −8.3 + 35i along c."]}, "run_times": {"this_property": ["r²SCAN single point with independent-particle optics (9 atoms, 648 k-points, 159 bands, k·p interpolation between the k-points): 4.1 min on 4 vCPUs (Intel Xeon)."]}}